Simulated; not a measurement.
{"title": "Diffusion of Ti through ScAl, by Al vacancies", "series": ["Guests in ScAl, on the Al site", "Ti in intermetallic compounds, on a host atom's site"], "method": "Plane-wave PAW DFT in our DFT code, in a neutral periodic cell of the ideal crystal, of fixed size, at 0 K, with no zero-point energy or spin–orbit coupling. The learned potential PET-OMat-S 1.0 proposed starting structures, and gives none of the values. r²SCAN relaxed them with quicker settings: a 2×2×2 k-mesh, a smearing of 0.2 eV, coarser grids, larger cores for a host's late metals, and plane waves that fade out around 390 eV. r²SCAN's energies are single points at those structures, on a 5×5×5 mesh (interpolated from a coarser one) with that cutoff at 390 eV and a search for lower electronic and magnetic states, and are extrapolated from a smearing of 0.1 eV to none. PBEsol, RPBE and optB86b-vdW gave single points on the coarse mesh, with spin only where r²SCAN has moments and with those structures stretched to each one's own lattice, and take r²SCAN's correction for the mesh.", "search": "The potential found 13 forms and tried 78 paths between them. r²SCAN then made 13 relaxations, screened the saddles that could matter by single points, and made 5 climbing-image elastic bands, from bent starts. No saddle's vibrations were calculated. The search allows one vacancy, within 6.1 Å of the guest, and at most one host atom on a wrong site, so it leaves out clusters of vacancies. This is diffusion through the perfect lattice, while in a real film grain boundaries are often much faster.", "definitions": "The migration barrier is the highest saddle of the lowest path found on which the guest can travel without end, over the defect's lowest form. The pair has to travel as a whole, so the vacancy must also get round the guest, or leave it and come back. A binding energy is positive where the two attract. The activation energies are the highest saddle over the lone guest on its site, with and without the cost of making the vacancy, and hold at low temperature while few guests are paired. But where a vacancy costs less than the binding energy, most guests on these sites are paired in equilibrium, so the one with equilibrium vacancies counts from the pair, and equals the migration barrier. Clusters aren't allowed for. A guest that prefers another sort of site has to pay that difference too. A removed host atom goes to a reservoir at either of two limits. Each is where the host meets that pure element (hexagonal close-packed Sc; face-centred cubic Al) or, if that comes first, where the other element's vacancies cost nothing. Each method has its own limits, which are named as in r²SCAN. These are outer bounds, which ignore antisites, the host's other compounds and any that the guest would form. A relaxation volume is by how much the defect would swell a free crystal, and directions are on the conventional cell's three axes.", "known_errors": "Against measurements, the main method's activation energies with equilibrium vacancies, taken at a pure element's chemical potential or midway between the two and not at these records' narrower limits, were 51% off on average (2.25 eV, and at worst 101% too high, for Mo in MoSi₂) for 10 cases in TiC, ZrC, NbC, NiAl, MoSi₂, TiSi₂, CoSi₂ and TiN, and 9 were too high. That misses our mark for the values. The other functionals erred alike. The cell's size and the search's limits explain a part. The rest, which wasn't tested, is probably that real samples are off stoichiometry, and diffuse by clusters of defects or along boundaries. So diffusion in a real film may be many decades faster. The barrier wasn't checked apart from the other terms. In tests, a final mesh 1.6 times as dense moved 9 barriers by 0.01 eV on average (0.4% of their size, and 0.03 eV at most), and 21 vacancies' formation energies by 0.03 eV on average (1.4% of their size, and 0.13 eV at most). Cells of twice the size moved 14 barriers by 0.09 eV on average (3.0% of their size, and 0.39 eV at most), and 12 vacancies' formation energies by 0.07 eV on average (2.3% of their size, and 0.29 eV at most). VASP in our DFT code's place moved 7 barriers by 0.01 eV on average (0.3% of their size, and 0.02 eV at most), and 4 vacancies' formation energies by 0.01 eV on average (0.3% of their size, and 0.02 eV at most). The search can miss a lower path or form. Of 53 routes that a test searched again, twice as hard and with other potentials, 4 ended with a saddle or a resting form over 0.1 eV lower, and 2 with one that much higher, by up to 23% of the barrier. Binding energies are less sure in proportion. The denser mesh moved 7 of them by 0.03 eV on average (9% of their size, and 0.06 eV at most), and the larger cells moved 10 by 0.04 eV (10%, and 0.14 eV at most).", "doubts": ["Some of these results are doubtful; see the notes after them."], "host": {"name": "ScAl", "structure": "CsCl type", "space_group": "Pm-3m (221)", "r²SCAN lattice constants, Å": [3.371, 3.371, 3.371], "r²SCAN bulk modulus, GPa": 81, "supercell": "108 sites, at least 14.3 Å from their images", "formation energy, eV per atom": {"r²SCAN": -0.49, "PBEsol": -0.47, "RPBE": -0.43, "optB86b-vdW": -0.48}, "r²SCAN mean Bader charges, e": {"Sc": 1.28, "Al": -1.28}, "r²SCAN chemical potentials, in eV from the pure elements'": {"Sc-rich": {"Sc": 0.0, "Al": -0.98}, "Al-rich": {"Sc": -0.98, "Al": 0.0}}}, "values": {"migration barrier, eV": {"r²SCAN": 2.93, "PBEsol": 2.76, "RPBE": 2.59, "optB86b-vdW": 2.66}, "vacancy's formation energy, eV": {"against pure Al": {"r²SCAN": 1.44, "PBEsol": 1.51, "RPBE": 1.24, "optB86b-vdW": 1.44}, "Sc-rich": {"r²SCAN": 0.45, "PBEsol": 0.58, "RPBE": 0.38, "optB86b-vdW": 0.49}, "Al-rich": {"r²SCAN": 1.44, "PBEsol": 1.51, "RPBE": 1.24, "optB86b-vdW": 1.44}}, "activation energy with equilibrium vacancies, eV": {"Sc-rich": {"r²SCAN": 3.47, "PBEsol": 3.41, "RPBE": 3.02, "optB86b-vdW": 3.22}, "Al-rich": {"r²SCAN": 4.45, "PBEsol": 4.35, "RPBE": 3.88, "optB86b-vdW": 4.17}}, "binding energy of the lowest pair, eV": {"r²SCAN": -0.08, "PBEsol": -0.08, "RPBE": -0.05, "optB86b-vdW": -0.07}, "activation energy at a fixed concentration of vacancies, eV": {"r²SCAN": 3.01, "PBEsol": 2.83, "RPBE": 2.64, "optB86b-vdW": 2.73}, "r²SCAN binding energy of a pair 5.84 Å apart, eV": -0.08, "the path's highest hop that moves the guest": {"in which": "the guest moves 2.72 Å", "its top over the lowest pair, eV": {"r²SCAN": 1.98, "PBEsol": 1.67, "RPBE": 1.66, "optB86b-vdW": 1.62}}, "directions": "That barrier is for travel in all three dimensions.", "agreement": "r²SCAN, PBEsol, RPBE and optB86b-vdW put the migration barrier from 2.59 to 2.93 eV, a spread of 12% of r²SCAN's value."}, "rates": {"about": "Each is log₁₀ of a rate in s⁻¹, as ν exp(−E/kT) with that functional's energy. ν is 6.7 THz, the frequency in a sine-shaped well of the limiting hop's r²SCAN height, length and mass. That leaves out the entropy and the number of equivalent hops, which can add two or more decades, and an error of 0.1 eV is 0.75 decades at 400 °C.", "one pair's passages over the highest saddle": {"100 °C": {"r²SCAN": -26.8, "PBEsol": -24.4, "RPBE": -22.1, "optB86b-vdW": -23.0}, "400 °C": {"r²SCAN": -9.1, "PBEsol": -7.8, "RPBE": -6.5, "optB86b-vdW": -7.1}, "800 °C": {"r²SCAN": -1.0, "PBEsol": -0.1, "RPBE": 0.7, "optB86b-vdW": 0.4}}}, "the lowest form, in r²SCAN": {"form": "The guest is on a site of Al, 0.02 Å from its centre. Empty site: Al (5.8 Å from the guest).", "guest's nearest atoms' distances, Å": {"Sc": [2.93, 2.93, 2.93, 2.96, 2.96, 2.96, 2.98, 3.08], "Al": [3.26, 3.26, 3.27, 3.29, 3.29, 3.29]}, "guest's Bader charge, e": 0.17, "guest's Bader volume, Å³": 18.2, "guest's moment, μB": 1.7, "relaxation volume, Å³": 3.0, "atoms around the guest (x y z from it, Å)": "Sc 1.69 -1.69 -1.71; Sc 1.69 1.71 1.69; Sc -1.71 -1.69 1.69; Sc 1.69 1.71 -1.71; Sc -1.71 1.71 1.70; Sc -1.71 -1.69 -1.72; Sc -1.72 1.72 -1.72; Sc 1.78 -1.78 1.78; Al 3.26 -0.01 0.01; Al 0.01 -3.26 0.01; Al 0.01 -0.01 3.27; Al -3.29 0.01 -0.01; Al -0.01 3.29 -0.01; Al -0.01 0.01 -3.29"}, "the highest saddle, in r²SCAN": {"on a hop in which": "an atom of Al moves 3.4 Å", "that atom's nearest atoms' distances, Å": {"Sc": [2.63, 2.63, 2.69, 2.69]}, "guest's nearest atoms' distances, Å": {"Sc": [2.92, 2.92, 2.96, 2.96, 2.97, 2.97, 3.0, 3.0], "Al": [3.06, 3.2, 3.29, 3.36, 3.37, 3.65]}, "guest's Bader charge, e": -0.01, "guest's Bader volume, Å³": 19.7, "guest's moment, μB": 1.73, "relaxation volume, Å³": 14.1, "atoms around the guest (x y z from it, Å)": "Sc 1.61 1.65 -1.78; Sc 1.62 1.65 1.78; Sc -1.56 -1.92 -1.62; Sc -1.56 -1.91 1.63; Sc -1.83 1.67 -1.63; Sc -1.83 1.67 1.63; Sc 1.62 -1.54 2.01; Sc 1.62 -1.55 -2.00; Al 3.06 -0.06 0.00; Al -0.02 3.20 0.00; Al -3.28 -0.24 0.00; Al -0.26 0.03 -3.35; Al -0.26 0.03 3.36"}, "path": {"about": "Energies here are r²SCAN's with the quicker settings, over form A, which is the lowest with the final ones. These hops can be repeated without end, and each round advances the guest by 1.95 Å along [1 1 -1] on average.", "forms": {"A": {"energy, eV": 0.0, "form": "The guest is on a site of Al, 0.02 Å from its centre. Empty site: Al (5.8 Å from the guest)."}, "B": {"energy, eV": 0.04, "form": "The guest is on a site of Al, 0.0 Å from its centre. Empty site: Al (4.8 Å from the guest)."}, "C": {"energy, eV": 0.38, "form": "The guest is on a site of Al, 0.14 Å from its centre. Empty site: Al (3.5 Å from the guest)."}, "D": {"energy, eV": 0.87, "form": "The guest is on a site of Al, 0.03 Å from its centre. Empty or shared site: Sc (2.9 Å from the guest). An atom of Sc (3.0 Å from the guest) stands on a site of Al."}, "E": {"energy, eV": 1.36, "form": "The guest is on a site of Sc, 0.19 Å from its centre. Empty or shared site: Al (2.7 Å from the guest). An atom of Sc (2.9 Å from the guest) stands on a site of Al."}}, "hops": [{"from": "A", "to": "B", "in which": "an atom of Al moves 3.39 Å", "top, eV": 2.74}, {"from": "B", "to": "C", "in which": "an atom of Al moves 3.4 Å", "top, eV": 2.9}, {"from": "C", "to": "D", "in which": "an atom of Sc moves 2.26 Å", "top, eV": 1.1}, {"from": "D", "to": "E", "in which": "the guest moves 2.72 Å", "top, eV": 1.91}, {"from": "E", "to": "E", "in which": "an atom of Sc moves 3.58 Å", "top, eV": 2.43}, {"from": "E", "to": "D", "in which": "the guest moves 2.72 Å", "top, eV": 1.91}, {"from": "D", "to": "C", "in which": "an atom of Sc moves 2.26 Å", "top, eV": 1.1}, {"from": "C", "to": "B", "in which": "an atom of Al moves 3.4 Å", "top, eV": 2.9}, {"from": "B", "to": "A", "in which": "an atom of Al moves 3.39 Å", "top, eV": 2.74}]}, "notes_on_the_results": {"doubts": ["With the highest saddle the whole cell distorts (its far half by 0.11 Å), so that energy may depend much on the cell's size.", "A host atom's hop limits the path, and atoms can take wrong sites well under its top. Cycles with two host atoms on wrong sites weren't tried, so the barrier is an upper bound."]}, "run_times": ["r²SCAN relaxation of the perfect supercell, in our DFT code (108 atoms): 83 s on 16 vCPUs (AMD EPYC).", "r²SCAN single points at the full cutoff, on the fine mesh with a search for lower electronic states, and on the coarse mesh, in our DFT code, 8 runs (107 to 108 atoms): 25 to 38 s each on one H100.", "single points in PBEsol, RPBE, optB86b-vdW, in our DFT code, 4 runs (107 to 108 atoms): 12 to 102 s each on one H100.", "relaxations of a reference crystal or molecule in each functional, in our DFT code, 8 runs (1 to 2 atoms): 5 to 22 s each on 8 vCPUs (AMD EPYC, Intel Xeon).", "a search for forms and paths with the learned potential PET-OMat-S 1.0, which only proposes structures (107 atoms): 404 s on 8 vCPUs (AMD EPYC).", "a stretch of the search for the lowest path, which is many r²SCAN relaxations and elastic bands, in our DFT code (107 atoms): 335 s on one H100.", "a search for single sites' forms with the learned potential PET-OMat-S 1.0, which only proposes structures, 2 runs (107 to 108 atoms): 35 to 127 s each on 4 vCPUs (AMD EPYC, Intel Xeon).", "r²SCAN relaxations of one site, in our DFT code, 2 runs (107 to 108 atoms): 117 to 286 s each on 8 vCPUs (AMD EPYC, AMD EPYC 9755)."]}